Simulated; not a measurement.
{"material": "amorphous Hf₇₀Si₁₆Zr₈Al₆ oxide", "family": "amorphous high-κ oxides", "design": {"base": "Hf", "second": "Si", "second_percent": 16, "third": "Al", "third_percent": 6, "fourth": "Zr", "fourth_percent": 8, "nitrogen": 0}, "nominal_atomic_percent": {"Al": 2.02, "Hf": 23.57, "O": 66.33, "Si": 5.39, "Zr": 2.69}, "method": "The learned potential PET-MAD-S 1.6 cooled 6 melts of about 99 atoms (starting temperature 4100 to 4400 K) at 91 to 97 K/ps, with its pressure corrected to DFT's, to 45% of their starting temperature, and then to 300 K in a few ps. r²SCAN+rVV10 then relaxed each glass's atoms and volume at 0 K. Springs kept the hot anions from pairing. So fast a quench leaves more disorder than a real glass has, and the composition may really crystallise or unmix. VASP then calculated the cells in r²SCAN+rVV10 at one k-point, without spin. A cell counts as relaxed if no force is over 0.15 eV/Å. A learned potential proposes how the ions follow a strain or a field, and directions in which it slides are pinned. That can leave one cell's modulus a fifth too high. The moduli are Voigt's averages, an upper bound. Neighbours are counted within 1.32 times the cation's usual distance to its three nearest anions, and their means are over the cations. The mean bond length averages each kind of bond's median. The formation energy is from the elements' crystals and molecules, whose runs had their own cutoff and k-meshes, with no correction. The electrons' responses are plain r²SCAN's. The spectrum is of independent electrons on a finer mesh, with the empty bands raised by HSE06's shift. Tauc's line is fitted where α is 30,000 to 200,000 per cm, and no gap is given where it ends well below the cells' lowest transitions. The index is at 633 nm, from ε∞ in a finite field, with that spectrum's dispersion.", "check_against_measurements": {"summary": "Against measurements on dense films and bulk glasses of oxides and oxynitrides, this method's mean error, and its root-mean-square error in a change, were: density 1% low and 5% (45 cases); Young's modulus 18% low and 21% (29 cases); index 1% high and 3% (34 cases); dielectric constant κ 3% low and 37% (76 cases); Tauc gap 13% low and 23% (31 cases, and 1 with no value). Over amorphous materials of all sorts, they were 1% high and 2% for 50 bond lengths, and 1% high and 13% for 53 coordination numbers. No formation energy or thermal conductivity was compared.", "properties": {"density": {"bar": "met", "least_change_taken_as_resolved": "12%"}, "Young's modulus": {"bar": "missed, with an error in a change of 21% (23% among films), against a bar of 11% and 64% for predicting no change", "least_change_taken_as_resolved": "26%"}, "refractive index": {"bar": "missed, with an error in a change of 4.1% among films, against a bar of 3.5% and 19% for predicting no change", "least_change_taken_as_resolved": "7%"}, "dielectric constant κ": {"bar": "missed, with an error in a change of 37% (45% among films), against a bar of 15% and 90% for predicting no change", "least_change_taken_as_resolved": "57%"}, "Tauc gap": {"bar": "missed, with an error in a change of 23%, against a bar of 9% and 39% for predicting no change", "least_change_taken_as_resolved": "26%"}, "mean bond length": {"bar": "missed, with an error in a change of 2.7% among films, against a bar of 2% and 22% for predicting no change", "least_change_taken_as_resolved": "4%"}, "mean coordination number": {"bar": "missed, with an error in a change of 13% (15% among films), against a bar of 10% and 69% for predicting no change", "least_change_taken_as_resolved": "17%"}}}, "density_g_per_cm3": {"mean": 7.69, "standard_error": 0.074, "cells": 6}, "youngs_modulus_gpa": {"mean": 129.458, "standard_error": 4.997, "cells": 6}, "refractive_index": {"mean": 1.993, "standard_error": 0.014, "cells": 4}, "static_dielectric_constant": {"mean": 15.983, "standard_error": 0.997, "cells": 4}, "tauc_gap_ev": {"mean": 5.51, "standard_error": 0.056, "cells": 4}, "mean_coordination": {"mean": 5.79, "standard_error": 0.043, "cells": 6}, "mean_bond_length_angstrom": {"mean": 2.037, "standard_error": 0.005, "cells": 6}, "formation_energy_ev_per_atom": {"mean": -3.557, "standard_error": 0.01, "cells": 6}, "reuss_lower_bound_on_youngs_modulus_gpa": 110.104, "neighbours": {"Al": {"O": {"number": 4.75, "median_distance_angstrom": 1.83}}, "Hf": {"O": {"number": 6.186, "median_distance_angstrom": 2.099}}, "O": {"Al": {"number": 0.145, "median_distance_angstrom": 1.83}, "Hf": {"number": 2.198, "median_distance_angstrom": 2.099}, "Si": {"number": 0.33, "median_distance_angstrom": 1.636}, "Zr": {"number": 0.266, "median_distance_angstrom": 2.132}}, "Si": {"O": {"number": 4.062, "median_distance_angstrom": 1.636}}, "Zr": {"O": {"number": 6.562, "median_distance_angstrom": 2.132}}}, "spectrum": {"note": "Near and below the gap it includes the defect states that so fast a quench leaves.", "photon_energy_ev": [4.5, 5.0, 5.5, 6.0, 6.5, 7.0, 7.5, 8.0, 8.5], "epsilon_2": [0.0, 0.0, 0.038, 0.29, 0.995, 2.202, 3.563, 4.348, 4.681]}, "notes_on_the_results": {"remarks": ["HSE06's highest filled and lowest empty levels at Γ, which may be a defect's, lie 5.22, 5.33, 5.30, 5.65 eV apart in the cells. It puts the six levels on each side of the gap 1.13 eV further apart, on average, than r²SCAN does.", "Tauc's line is fitted to the cells' mean r²SCAN spectrum of independent electrons, raised by that much, where α is 30,000 to 200,000 cm⁻¹. α first reaches 10,000 cm⁻¹ at 5.70 eV and 100,000 cm⁻¹ at 6.40 eV.", "The cells' own indices are 1.982, 1.969, 2.034, 1.986, and those cells' mean density is 7.705 g/cm³."]}, "run_times": ["melt and quench on the learned potential PET-MAD-S 1.6 (with VASP's single points, to correct its pressure), 6 runs (98 to 101 atoms): 6,373 to 6,859 s each on 4 vCPUs (AMD EPYC).", "r²SCAN+rVV10 relaxation in VASP, 6 runs (98 to 101 atoms): 272 to 1,743 s each on 16 vCPUs (AMD EPYC, Intel Xeon).", "r²SCAN response to a field in VASP, 4 runs (98 to 101 atoms): 800 to 1,849 s each on 16 vCPUs (AMD EPYC, Intel Xeon).", "r²SCAN+rVV10 force constants in VASP, 4 runs (98 to 101 atoms): 730 to 1,107 s each on 16 vCPUs (AMD EPYC, Intel Xeon).", "r²SCAN+rVV10 elastic constants in VASP, 6 runs (98 to 101 atoms): 823 to 1,666 s each on 16 vCPUs (AMD EPYC, Intel Xeon).", "HSE06 levels in VASP, 4 runs (98 to 101 atoms): 172 to 268 s each on 16 vCPUs (AMD EPYC).", "r²SCAN optical spectrum in VASP, 4 runs (98 to 101 atoms): 778 to 854 s each on 16 vCPUs (AMD EPYC)."]}